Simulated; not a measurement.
{"formula": "C8H4ClN2OTl", "space_group": "P2_1/c", "property": "surface energy and band edges", "of": {"face": "(0 1 1)", "termination": "N (out of ON), with half a plane of C at 1.07 Å, TlCl at 1.58 Å, O at 1.84 Å, O (out of ON) at 2.27 Å and C at 2.39 Å beneath it as cut"}, "method": {"name": "r²SCAN+rVV10 on a slab, with HSE06 for the band edges that are marked so", "program": "dft", "known_error": "In our tests on ten faces, ionisation energies were on average 0.4 eV off in HSE06 and 0.8 in r²SCAN, and up to 1.1 and 1.7 too low (MgO), and seven faces' affinities 0.3 and 0.4 eV off on average, and up to 0.9 and 1.2; the surface energy is untested."}, "notes": ["The band edges are the crystal's own, and leave out the face's states in the gap.", "Layers, chains or molecules can stay where the learned potential left them, with forces under the limit, so the outer atoms' moves are unsure.", "The cut isn't flat, but goes round some atoms.", "The cut breaks 9.2 Tl–N (2.94 to 3.00 Å) and 4.6 Tl–O (2.62 Å) bonds per nm², for the two new faces together.", "The slab is bare and stoichiometric. A learned potential (PET-OMat) chose its cut and starting positions, from which r²SCAN+rVV10 relaxed it, with its middle held. A reconstruction may have been missed.", "The remaining notes are on the crystal's structure and ground state.", "The gap in r²SCAN+rVV10 is typically 20 to 30% too narrow, by our tests."], "caution": "Some of these results are doubtful; see the notes after them.", "structure": {"cell": {"a": 3.709, "b": 10.909, "c": 20.762, "beta": 95.99}, "sites": [["Tl", "4e", 0.2455, 0.1208, 0.4272], ["C", "4e", 0.0215, 0.2302, 0.5965], ["C", "4e", 0.12, 0.1446, 0.1175], ["C", "4e", 0.1393, 0.106, 0.182], ["C", "4e", 0.1824, 0.1265, 0.6293], ["C", "4e", 0.2045, 0.059, 0.0713], ["C", "4e", 0.243, 0.5121, 0.7003], ["C", "4e", 0.3032, 0.5599, 0.5886], ["C", "4e", 0.3262, 0.595, 0.6533], ["O", "4e", 0.2483, 0.5994, 0.9776], ["N", "4e", 0.1902, 0.7131, 0.9574], ["N", "4e", 0.3123, 0.0355, 0.6494], ["H", "4e", 0.1966, 0.0887, 0.0214], ["H", "4e", 0.2586, 0.5379, 0.7508], ["H", "4e", 0.3647, 0.6243, 0.5515], ["H", "4e", 0.4128, 0.6868, 0.6679], ["Cl", "4e", 0.0223, 0.2064, 0.2414]], "relaxed_in": "r²SCAN+rVV10", "starting_structure": "a measured one from the Crystallography Open Database", "slab": {"atoms": 204, "thickness_A": 28.9, "surface_cell": {"a": 3.71, "b": 23.4, "gamma": 93.8}}}, "values": {"surface_energy_J_per_m2": 0.33, "ionisation_energy_eV": 5.19, "electron_affinity_eV": 2.63, "ionisation_energy_hse06_eV": 5.65, "electron_affinity_hse06_eV": 2.11, "gap_at_face_eV": 2.35, "empty_surface_states_below_conduction_bottom_eV": 0.2, "tensile_surface_stress_averaged_over_directions_N_per_m": 0.0, "outer_atoms_move_out_from_slab_middle_A": {"N": -0.06}}, "ground_state": {"method": "r²SCAN+rVV10", "program": "dft", "energy_above_hull_meV_per_atom": 450, "magnetic_order": "none"}, "notes_on_the_results": {"notes": ["Relaxing moves Tl atoms by up to 3.0 Å, so the values are of a face that has rearranged, and may no longer end as it was cut.", "The values leave out spin–orbit coupling, which takes the crystal's gap from 2.55 to 2.55 eV, and can move both band edges.", "The remaining notes are on the crystal's structure and ground state.", "Its volume ends 5% smaller than in the measured structure from which it began. The calculation leaves out thermal and zero-point expansion."]}, "run_times": {"this_property": ["The learned potential PET-OMat, first guess at the structure, which DFT may not use (68 atoms): 23 s on 4 vCPUs (Intel Xeon).", "The learned potential PET-OMat, screening and relaxations of candidate slabs, 6 runs: from 9 s (at most 128 atoms) to 15 min (at most 200 atoms, 2 faces) on 16 vCPUs, summing to 36 min.", "r²SCAN+rVV10 relaxation in a fixed cell, 8 runs (cell with vacuum): from 86 s (68 atoms, 10 k-points, 16 steps) to 18 min (204 atoms, 5 k-points, 22 steps) on 16 vCPUs, summing to 36 min.", "r²SCAN+rVV10 single point, 15 runs: from 11 s (68 atoms, 24 k-points) to 64 s (204 atoms, 6 k-points, cell with vacuum) on 16 vCPUs (AMD EPYC), summing to 7.8 min.", "r²SCAN+rVV10 single point with band energies, 6 runs: from 11 s (68 atoms, 10 k-points, bands at 1 k-point) to 2.3 min (204 atoms, 6 k-points, bands at 16 k-points, cell with vacuum) on 16 vCPUs (AMD EPYC), summing to 8.3 min.", "HSE06 single point with band energies (68 atoms, 10 k-points, bands at 3 k-points): 39 s on 32 vCPUs (AMD EPYC).", "HSE06 single point, 4 runs (cell with vacuum): from 70 s (68 atoms, 8 k-points) to 6.1 min (136 atoms, 4 k-points) on 16 vCPUs (AMD EPYC), summing to 17 min.", "Together these used 29 vCPU-hours.", "These runs were for 4 cuts of its faces together."]}}